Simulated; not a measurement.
{"formula": "Pt5ZnTe", "space_group": "P4/mmm", "property": "plasma frequency and Fermi velocity", "method": {"name": "r²SCAN", "program": "The DFT code and BoltzTraP2 26.3.1", "known_error": "In our tests on 28 metals, its plasma frequencies missed the measured ones by 13% in the median and were mostly too high, most of all in the magnets Fe and FeSn, at 1.7 and 2.6 times the measured."}, "notes": ["BoltzTraP2 interpolated the bands from 405 irreducible k-points. The sums over the Fermi surface are at 300 K, without spin–orbit coupling. The plasma frequency is Drude's, unscreened. All electrons are taken to have one mean free path λ, which isn't calculated. Correlations that make electrons heavier are left out."], "structure": {"cell": {"a": 3.962, "c": 7.51}, "sites": [["Pt", "1a", 0, 0, 0], ["Pt", "4i", 0, 0.5, 0.2548], ["Zn", "1c", 0.5, 0.5, 0], ["Te", "1b", 0, 0, 0.5]], "relaxed_in": "r²SCAN", "starting_structure": "a calculated one from the Open Quantum Materials Database"}, "values": {"plasma_frequency_eV": 2.53, "rms_fermi_velocity_1e5_m_per_s": 4.74, "resistivity_times_mean_free_path_1e-16_ohm_m2": 40.3, "lowest_plasma_frequency_eV": 2.35, "highest_plasma_frequency_eV": 2.61, "resistivity_times_mean_free_path_along_best_axis_1e-16_ohm_m2": 36.3, "resistivity_times_mean_free_path_along_worst_axis_1e-16_ohm_m2": 51.3}, "ground_state": {"method": "r²SCAN", "program": "dft", "energy_above_hull_meV_per_atom": 47, "magnetic_order": "none"}, "notes_on_the_results": {"notes": ["The plasma frequency is 2.61 eV in the ab plane and 2.35 along c, with a root mean square of 2.53. On their own k-mesh, these sums have 0.18 states per eV and atom at the Fermi level.", "The resistivity times λ is 36.3 × 10⁻¹⁶ Ω m² in the ab plane and 51.3 along c, with a harmonic mean of 40.3."]}, "run_times": {"this_property": ["r²SCAN single point with band energies, 2 runs (7 atoms, 384 k-points): 10 s (bands at 72 k-points) and 12 s (bands at 175 k-points) on 4 vCPUs (AMD EPYC).", "r²SCAN single point with band energies, 3 runs (7 atoms, 384 k-points): from 9 s (bands at 405 k-points) to 13 s (bands at 320 k-points) on 16 vCPUs (AMD EPYC), summing to 34 s.", "BoltzTraP2, band interpolation and Boltzmann transport, 3 runs (7 atoms): from 7 s (5 bands, 72 irreducible k-points) to 9 s (6 bands, 175 irreducible k-points) on 4 vCPUs (AMD EPYC), summing to 23 s.", "Together these used 12 vCPU-minutes."]}}